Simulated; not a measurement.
{"formula": "NiPd3Al4", "space_group": "P4/mmm", "property": "electric field gradients and quadrupole couplings", "method": {"name": "r²SCAN", "program": "our DFT code", "known_error": "In our tests on 74 crystals, 83 quadrupole couplings of various elements lay typically 10% from the measured ones, and within 25% four times in five, though small ones can be far off."}, "notes": ["The gradients are for atoms at rest. Vzz is the tensor's principal value of largest size. A coupling is the size of eQVzz/h, for the isotope's tabulated quadrupole moment Q (Stone, IAEA, INDC(NDS)-0833, 2021). A site's number counts its element's sites in the structure's order.", "The gradient at Ni is less sure than the known error says. In our repeats of gradients over 0.3 × 10²¹ V/m² that passed our other checks, our DFT code's and VASP's sizes differed by over a quarter at 17 of 48 sites of Ni and 12 of 44 of Ir, against 4% of all others."], "caution": "Some of these results are doubtful; see the notes after them.", "values": {"sites": {"Ni": {"Vzz_1e21_V_per_m2": -0.33, "asymmetry": 0.0, "isotope": "61Ni", "quadrupole_coupling_size_MHz": 1.31, "highest_NQR_line_MHz": 0.655}, "Pd1": {"Vzz_1e21_V_per_m2": 2.39, "asymmetry": 0.0, "isotope": "105Pd", "quadrupole_coupling_size_MHz": 38.1, "highest_NQR_line_MHz": 11.4}, "Pd2": {"Vzz_1e21_V_per_m2": 0.52, "asymmetry": 0.0, "isotope": "105Pd", "quadrupole_coupling_size_MHz": 8.3, "highest_NQR_line_MHz": 2.49}, "Al1": {"Vzz_1e21_V_per_m2": 0.0}, "Al2": {"Vzz_1e21_V_per_m2": -0.05, "asymmetry": 0.0, "Vzz_axis": "along c", "isotope": "27Al", "quadrupole_coupling_size_MHz": 0.193, "highest_NQR_line_MHz": 0.058}}}, "structure": {"cell": {"a": 2.986, "c": 12.2}, "sites": [["Ni", "1a", 0, 0, 0], ["Pd", "1b", 0, 0, 0.5], ["Pd", "2g", 0, 0, 0.2416], ["Al", "2h", 0.5, 0.5, 0.1121], ["Al", "2h", 0.5, 0.5, 0.3712]], "relaxed_in": "r²SCAN", "starting_structure": "a calculated one from the Alexandria database"}, "ground_state": {"method": "r²SCAN", "program": "our DFT code", "energy_above_hull_meV_per_atom": 35, "magnetic_order": "none"}, "notes_on_the_results": {"notes": ["By Löwdin's projections, Al2's p orbital along the axis of Vzz holds 0.77 electrons, and the two across it 0.76 each on average. These counts move charge from anions to cations, so they compare only between sites with like neighbours, and to about 0.03 electron. In our tests an imbalance of under 0.2 electron followed the gradient poorly.", "At Al1, Vzz is under 0.005 in size, and is counted as zero.", "The gradient at Pd1 and Pd2 is what is left of large parts that cancel. In our repeats of gradients over 0.3 × 10²¹ V/m² that passed our other checks, our DFT code's and VASP's sizes differed by over a quarter at 3 of 36 sites of Pd and 12 of 55 of Pt.", "At Ni, Pd1 and Pd2, a coarser mesh of k-points may change the gradient by up to a quarter, or by 0.04 × 10²¹ V/m² where it is small."]}, "run_times": {"this_property": ["Our DFT code, r²SCAN single point with electric field gradients (8 atoms, 3,610 k-points): 11 s on 16 vCPUs (AMD EPYC).", "Our DFT code, r²SCAN single point with electric field gradients (8 atoms, 1,734 k-points): 22 s on 4 vCPUs (AMD EPYC).", "Our DFT code, r²SCAN single point (8 atoms, 864 k-points): 17 s on 4 vCPUs (AMD EPYC).", "Together these used 5.5 vCPU-minutes."]}}